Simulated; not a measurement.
{"formula": "Ba2SiO4", "space_group": "Pnma", "property": "barrier to an ion's migration", "of": {"ion": "Ba", "charge": 2, "mechanism": "vacancy", "path": "the easiest that leads in all three directions"}, "method": {"name": "r²SCAN in a supercell, on paths from nudged elastic bands in the learned potential PET-MAD", "program": "The DFT code, with UPET 0.3.1 and ASE 3.30 for the paths", "known_error": "For doubly charged ions in crystals without moments we have compared only four barriers with measurements, which plain r²SCAN missed by 0.1 to 0.3 eV, three of them too low."}, "notes": ["The barrier is the least energy, above the lowest form of one isolated vacancy, at which the hops that were found join into one network in three directions. The energy to make the vacancy, its binding to other defects, and zero-point motion are left out.", "The supercell has 56 atoms and repeats every 9.5 Å, with the crystal's lattice held. The vacancy is made by removing Ba²⁺, against a uniform background charge, so no polaron goes with it.", "The potential's own figures and the size corrections come from structures that the learned potential PET-MAD relaxed and DFT didn't. The potential was trained on r²SCAN, and has no notion of charge.", "Each energy has its own size correction, for the strain between the defect and its periodic copies, which the potential finds in a cell of 224 atoms. By a sum over point charges, the charge's interaction with its copies makes the barrier too high by about 1.4 eV divided by the static permittivity, which wasn't calculated.", "An element's sites are numbered in the order in which the structure lists them.", "The search follows a limited number of forms and hops, and can miss a lower path.", "Fixed settings of the search for hops, unless a run says otherwise: BFGS relaxes the defect's forms to 0.015 eV/Å or for 150 steps, whichever comes first. Each hop is first relaxed halfway along, in up to 5 of the roomiest ways past the atoms in between. Only hops that may bear on a barrier, and a few more, get a band, by one of those ways. Another way gets one only if its middle lies below that band's top, so a lower way can be missed. A band starts with 5 to 9 images between its ends, and has springs of 1 eV/Å² and the improved tangent. FIRE moves it to 0.3 eV/Å or for 25 steps, and then, with its top image climbing and looser limits for the others, to 0.04 eV/Å or for 80 steps. A band that passes a resting place is split there. A top image that hasn't settled is then moved on its own, by BFGS. A hop is given up if its ends relax to other places, if over 0.12 eV/Å is left on its top image, or if an atom jumps over 2.2 Å between images. In a larger cell BFGS relaxes each form and saddle to 0.01 eV/Å or for 110 steps, with a saddle kept from moving along its band. Any band still running 120 minutes into the search is stopped, and so is any relaxation at 180 minutes.", "Fixed settings of DFT's correction of a hop: it takes up to 10 quasi-Newton steps, which start from the potential's force constants and move no atom over 0.2 Å. They end once the next is predicted to change the energy by under 0.02 eV, or 0.06 after the last that is allowed, and that change is added. A saddle whose first forces reach 0.15 eV/Å (rms) is also tested by a step off it, if any step is left.", "The remaining notes are on the crystal's structure and ground state.", "The gap in r²SCAN is typically 20 to 30% too narrow, by our tests."], "structure": {"cell": {"a": 7.521, "b": 5.802, "c": 10.257}, "sites": [["Ba", "4c", 0.0086, 0.25, 0.1943], ["Ba", "4c", 0.3389, 0.25, 0.9155], ["Si", "4c", 0.272, 0.25, 0.5794], ["O", "4c", 0.1941, 0.25, 0.4291], ["O", "4c", 0.4885, 0.25, 0.584], ["O", "8d", 0.1929, 0.0189, 0.6498]], "relaxed_in": "r²SCAN", "starting_structure": "a calculated one from the Materials Project"}, "values": {"barrier_in_all_three_directions_eV": 1.9, "hops_calculated_in_DFT": [{"between": "Ba2 and Ba1", "length_Å": 3.86, "saddle_above_the_lowest_form_eV": 1.64}, {"between": "Ba2 and Ba1", "length_Å": 4.06, "saddle_above_the_lowest_form_eV": 1.9}], "neighbours_of_the_moving_ion": {"at_the_limiting_saddle": "4 O at 2.41 to 2.81 Å, 1 more O at 2.94 Å and 3 Si at 3.09 to 3.37 Å", "nearest_other_atom_there": "O at 3.16 Å", "nearest_O_there_had_they_not_moved": "1.80 to 3.19 Å", "nearest_O_when_it_is_on_its_lattice_site": "9 at 2.68 to 3.11 Å"}, "size_correction_in_the_barrier_eV": -0.11, "by_the_learned_potential_alone": {"barrier_in_all_three_directions_eV": 1.69, "energies_along_the_limiting_hop_without_size_correction_eV": [0.0, 0.25, 0.95, 1.61, 1.8, 1.66, 1.22, 0.85, 0.72], "limiting_hop_bows_by_Å": 0.2}}, "ground_state": {"method": "r²SCAN", "program": "dft", "energy_above_hull_meV_per_atom": 0, "magnetic_order": "none"}, "notes_on_the_results": {"notes": ["As the potential relaxes it, without DFT, the vacancy is lowest at Ba2. It is 0.68 eV higher at Ba1.", "The path also needs 1 other kind of hop, with a lower saddle, which this calculation left to the potential.", "On the potential's vacancy and saddle, r²SCAN found forces of 0.11 eV/Å (rms). Relaxing them in r²SCAN moved atoms by up to 0.13 Å. That took 1 step for the vacancy and 1 step for the saddle.", "Of 8 candidate hops, the potential has a finished band for 4. With no correction for the cell's size, it has the limiting hop's top at 1.80 eV. The lowest hops that this calculation left to the potential are one from Ba2 to Ba1, of 3.79 Å in the ac plane, with its top at 1.31 eV; one from Ba2 to Ba2, of 4.16 Å, at 2.20 eV. Those with no finished band include one from Ba2 to Ba1, of 4.20 Å along ⟨102⟩, whose roughly relaxed middle lies at 3.00 eV.", "The easiest path, which crosses the crystal in the bc plane, takes 1.64 eV, by a calculation that rests partly on structures which only the potential relaxed.", "In the supercell the potential has 1.50 eV for the saddle that limits its own easiest path, and on the same structures, with no atom moved, a second potential, PET-OMat, has 1.55 eV."]}, "run_times": {"this_property": ["The learned potential PET-MAD, relaxations and nudged elastic bands for a vacancy's hops, then single points of the smaller cell in PET-OMat (55 atoms, at least 4 paths, minima and saddles relaxed again with 223 atoms): 3.8 min on 16 vCPUs (AMD EPYC).", "The learned potential PET-MAD, finite-difference Hessian to precondition DFT's steps, 3 runs (55 atoms): 60 to 62 s each on 4 vCPUs (AMD EPYC), summing to 3.0 min.", "r²SCAN single point, 6 runs (55 atoms, 1 k-point, charged cell): 13 to 17 s each on 4 vCPUs (AMD EPYC), summing to 89 s.", "Together these used 79 vCPU-minutes."]}}